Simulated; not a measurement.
{"formula": "La4SiAs2", "space_group": "I-42d", "property": "surface energy and work function", "of": {"face": "(1 1 0)", "terminations": ["half a plane of Si, with LaAs at 0.79 Å beneath it as cut", "half a plane of Si, with LaAs at 0.79 Å beneath it as cut"]}, "method": {"name": "r²SCAN+rVV10 on a slab", "program": "dft", "known_error": "In our r²SCAN tests, work functions were 0.2 eV too low on average and up to 0.7 (37 faces of 16 crystals), and five elements' mean surface energies within 21% of measurement; compounds' are untested."}, "notes": ["The surface stress is rough: in our test on one face of a metal, it went from 0.8 to 1.9 N/m with the mesh and the thickness.", "The cut leaves half of one plane on each side, and a face that ends in a whole plane can have very different values.", "The slab's two sides end in the same planes, but their atoms may lie differently, so its energy and stress are their means, and any pair of numbers has one for each.", "The slab is bare and stoichiometric. A learned potential (PET-OMat) chose its cut and starting positions, from which r²SCAN+rVV10 relaxed it, with its middle held. A reconstruction may have been missed, and no other thickness was tried."], "structure": {"cell": {"a": 9.215, "c": 9.225}, "sites": [["La", "16e", 0.0662, 0.1828, 0.3056], ["Si", "4a", 0, 0, 0], ["As", "8d", 0.3753, 0.25, 0.125]], "relaxed_in": "r²SCAN+rVV10", "starting_structure": "a guess, made by putting other elements into another crystal's structure, and relaxing or resizing it with learned potentials", "slab": {"atoms": 56, "thickness_A": 13.0, "surface_cell": {"a": 7.98, "b": 15.3, "gamma": 100.1}}}, "values": {"mean_surface_energy_J_per_m2": 1.17, "work_function_eV": [3.2, 3.18], "mean_tensile_surface_stress_averaged_over_directions_N_per_m": 0.1, "outer_atoms_move_out_from_slab_middle_A": [{"Si": -0.36}, {"Si": -0.33}]}, "ground_state": {"method": "r²SCAN+rVV10", "program": "dft", "energy_above_hull_meV_per_atom": 13, "magnetic_order": "none"}, "notes_on_the_results": {"notes": ["The cut breaks 13.3 La–As (3.03 to 3.36 Å), 10.0 La–La (3.58 to 3.99 Å) and 6.7 La–Si (3.03 to 3.34 Å) bonds per nm², for the two new faces together.", "Another cut of this face gives 1.17 J/m², as the mean of its two sides."]}, "run_times": {"this_property": ["The learned potential PET-OMat, first guess at the structure, which DFT may not use (14 atoms): 10 s on 4 vCPUs (AMD EPYC).", "The learned potential PET-OMat, screening and relaxations of candidate slabs, 3 runs (at most 112 atoms): from 40 s (1 face) to 4.3 min (12 faces) on 16 vCPUs, summing to 6.0 min.", "r²SCAN+rVV10 relaxation in a fixed cell, 6 runs (cell with vacuum): from 59 s (28 atoms, 25 k-points, 6 steps) to 8.8 min (56 atoms, 15 k-points, 7 steps) on 16 vCPUs, summing to 22 min.", "r²SCAN+rVV10 single point, 11 runs: from 34 s (14 atoms, 490 k-points) to 6.4 min (56 atoms, 28 k-points, cell with vacuum) on 16 vCPUs, summing to 29 min.", "Together these used 15 vCPU-hours.", "These runs were for 6 cuts of its faces together."]}}